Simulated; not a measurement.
{"defect": "a dangling bond on Si, backed by two Si and one O", "passivant": "F", "place": "1.3 Å into the Si from interface 1, Si(001) under SiO₂", "stack": "SiO₂ on Si(001)", "series": ["one dangling bond's passivants (at H133, a dangling bond on Si, backed by two Si and one O) in a stack of SiO₂ on Si(001), by the passivant", "F on the dangling bonds in a stack of SiO₂ on Si(001)"], "model": "The clean cell has 258 atoms and is 12.2 × 12.2 Å in the plane. It repeats 18 Å of Si and 12 Å of amorphous SiO₂, with no vacuum. In the plane the Si has r²SCAN's lattice constant (a = 5.444 Å). The film is one small, fully bonded network of about 2.3 g/cm³, which stands in for the glass. The channel's atoms with one, two and three bonds to O number 2, 6 and 2 at interface 1, and 4, 5 and 2 at interface 2. The cell is one of 48 networks that were annealed by switching bonds under a model of springs, with six H atoms on chosen sorts of site. The learned potential PET-MAD relaxed the lowest, and r²SCAN chose among eight for a low energy, a clean gap, a small field in the channel and a usual density. The cell was aged until 47 anneals and pushes with PET-MAD proposed nothing that r²SCAN put 0.01 eV lower. r²SCAN then relaxed its atoms and its period. A real interface has many local structures, and this is only one.", "method": "Plane-wave PAW DFT in our DFT code, with waves that fade out about a cutoff of 510 eV and end at 561, the one k-point (¼, ¼, ¼) and 0.01 eV of Gaussian smearing. The meta-GGA r²SCAN and the screened hybrid HSE06 each relaxed all the atoms, at a fixed lattice. The learned potential PET-MAD, which knows no charge, relaxed 10 starts of the bare defect and 40 with the passivant, and proposed their forms. Rough neutral single points, and then the relaxed states' orbitals, suggested which charges could be stable with the Fermi level between about -1.6 and 2.7 eV on HSE06's scale below. No charge past ±4 was tried, nor past ±2 in a cell that differs from the clean one only by an O atom or an added H. r²SCAN relaxed the likeliest forms, and any that were built by rule, with the charge +1, 0 or −1 when bare and 0 with the passivant. In each charge that the passivated one held, it also relaxed any new form among the lowest two that another learned potential found from those forms and 32 or more distortions. For the passivated defect that search had two rounds, whose starts and forms are counted together, repeats included. The second had more and other distortions, and handed up to twice as many forms to r²SCAN. HSE06 relaxed the lowest of them, and further starts. Each charge's lowest state was then solved again with a free spin and a search for lower electronic states. A charge counts only if it stays at the defect, and its periodic images are removed by this study's own solution of Komsa and Pasquarello's model for layered dielectrics. The single points are only of the charges that HSE06 holds. So small a cell can't show a shallow level. A layer's band edges are calculated apart, in the same functional on a k-mesh, and lined up by the potential at its inner atoms. They are the bulk material's, and lack a thin layer's confinement, though a monolayer's are those of the lone sheet. A crystal's have r²SCAN's shift from spin–orbit coupling, which nothing else has, and a glass's lie in the tails of its bands. No energy has vibrations or temperature.", "known_errors": "Against 10 measured activation energies of H₂'s reaction with dangling bonds and of the H's loss, with zero-point terms, HSE06 was 0.35 eV off on average (16% of their size). That missed our marks, but beat predicting no change between like cases. The others' mean misses were: HISS 0.36 eV (17%), r²SCAN 0.39 eV (18%). At the Si and Ge of a channel, its barriers counted from H₂ in the gas were on average 0.33 eV too low (21%), and its energies to free an H atom 0.48 eV too high (18%). Some of the measured barriers count from H₂ dissolved in the oxide, which could move that first error by 0.1 eV (6%) either way. Those are all in Si, SiGe, SiC or SiO₂, and no other material's, passivant's or step's energy was checked. r²SCAN's anharmonic X–H stretches were on average 2.6% from 12 measured ones, some of them on free surfaces. That failed our check, as it did no better between like cases than predicting no change. Against 10 measured levels of dangling bonds at Si and SiC under SiO₂, HSE06 was 0.58 eV off on average (28% of the gap). That failed our check, as it did no better between like cases than predicting no change. On Si its +1/0 levels were on average 0.31 eV too low (28%), and its 0/−1 levels 0.13 eV too high (12%). On SiC those of a C adatom over a second-layer C, which may not be the measured centre, were 2.01 eV too high (62%). Against 46 measured levels of main-group defects in bulk crystals, placed in the middle of such stacks' channels, HSE06 gave a value for 43, and was 0.13 eV off on average (7% of the gap). That missed our marks, but beat predicting no change between like cases. Against 24 measured levels of transition metals placed likewise, HSE06 was 0.18 eV off on average (13% of the gap). That passed our check. Against 9 measured levels in insulators, which are less surely assigned, HSE06 gave a value for 7, and was 0.54 eV off on average (8% of the insulator's calculated gap), mostly too low. That missed our marks, but beat predicting no change between like cases. Against 36 measured valence offsets at insulators, HSE06 was 0.73 eV off on average (36% of their size), mostly too low. That missed our marks, but beat predicting no change between like cases. HSE06's isotropic hyperfine couplings were a median of 22% from 9 measured ones. That missed our marks, but beat predicting no change between like cases. This stack's HSE06 barrier for holes from Si into amorphous SiO₂, as a mean over its interfaces, is 0.74 eV (17%) under the median of 4 laboratories' measurements. This stack's HSE06 barrier for electrons from the valence edge of Si into amorphous SiO₂, as a mean over its interfaces, is 0.49 eV (12%) under the median of 2 laboratories' measurements. A 4×4 k-mesh moved r²SCAN's formation energies of seven defects by up to 0.03 eV (about 1%) in a stack on Si that is 12 Å wide, and a Si vacancy's by 0.18 eV (about 5%) in one of 11 Å. The search for forms had one round unless the method says two, and it can miss a lower one, above all in a glass. After one round, a harder search put some charge over 0.1 eV lower in r²SCAN in 18 of 70 random defects, by 0.55 eV on average (19% of those formation energies) and up to 1.3. After two, a third round did so in 8 of 50 others, by 0.47 eV on average (23% of those formation energies) and up to 1.0. A state with fewer than two unpaired electrons had our DFT code's light search for lower electronic states, and its standard one lowered none of 180 such states. In 139 defects, VASP's r²SCAN levels on the same structures differed by 0.02 eV on average (0.8% of the first layer's HSE06 gap). In 73 cases drawn at random, a wider search from another seed found a passivated form over 0.1 eV lower in r²SCAN for 21, by up to 3.44 eV (74% of its binding energy). In 69 cases, VASP's r²SCAN binding energy on the same structures differed by 0.03 eV on average (0.5%).", "notes": ["The stack was built round an H atom at this site, so a larger passivant may have less room than one that was there as the insulator grew.", "In each charge the search preferred forms in which the passivant stays as a cap on that atom. One with other bonds can be lower.", "The lone interstitial: In HSE06's charge +1 it brings the new bonds Si79–F259 and Si81–F259. In HSE06's charge −1 it brings the new bond Si81–F259.", "Bare: At a level outside the gap of Si, one of the two charges would in time give its carrier to those bands. It stays at the defect here, since this thin cell's gap is wider or its own atoms hold it.", "With the passivant: No other charge was run, as no form had an orbital at the defect that could take one in that range. This cell can't show a shallow level."], "conventions": "Edges, levels and orbitals count from each functional's own valence edge of Si, where that layer comes nearest to the bare defect, though a lone interstitial inside that layer counts from the edge at its own place. A built-in field makes that edge vary with depth, which moves any energy that changes the charge. A binding energy is what it takes to remove the passivant, and a reaction energy is negative where passivation gives energy off. An energy at an edge or at mid-gap has the Fermi level there in Si, and each defect in its lowest held charge. Atoms keep their numbers in the clean stack, added ones follow those, and z runs across the layers. Each near atom is at its periodic image nearest the defect, so a bond may cross the cell's edge. An IAO charge is an atom's charge in our DFT code's intrinsic atomic orbitals.", "band_edges_eV": {"HSE06": {"Si": {"valence": 0.0, "conduction": 1.13}, "amorphous SiO₂": {"valence": -3.6, "conduction": 3.87}}, "HISS": {"Si": {"valence": 0.0, "conduction": 1.41}, "amorphous SiO₂": {"valence": -4.1, "conduction": 4.44}}, "TASK": {"Si": {"valence": 0.0, "conduction": 1.0}, "amorphous SiO₂": {"valence": -3.4, "conduction": 5.1}}, "r²SCAN": {"Si": {"valence": 0.0, "conduction": 0.76}, "amorphous SiO₂": {"valence": -3.01, "conduction": 3.35}}, "G₀W₀ from HSE06, in the bulk crystal, on HSE06's scale, with no like correction to the defect's levels": {"known_error": "G₀W₀'s edges aren't shown to be better than the hybrids'. It has no vertex terms or vibrations, its gap of Si is 1.41 eV, or 26% over the 1.12 measured at room temperature, and a start from r²SCAN made seven crystals' gaps 6 to 15% narrower.", "Si": {"valence": -0.55, "conduction": 0.86}}}, "binding_energy_eV": {"against a free F atom": {"with both in charge 0": {"HSE06": 6.19, "HISS": 6.32, "r²SCAN": 6.33}, "at the valence edge": {"HSE06": 5.91, "HISS": 5.92, "r²SCAN": 6.33}, "at mid-gap": {"HSE06": 6.19, "HISS": 6.32, "r²SCAN": 6.33}, "at the conduction edge": {"HSE06": 6.19, "HISS": 6.32, "r²SCAN": 6.33}}, "against interstitial F, as found at one place 7.0 Å into the Si": {"at the valence edge, where HSE06 gives that the charge +1": {"HSE06": 2.75, "r²SCAN": 3.19}, "at mid-gap, where HSE06 gives that the charge +1": {"HSE06": 3.59, "r²SCAN": 3.57}, "at the conduction edge, where HSE06 gives that the charge −1": {"HSE06": 3.58, "r²SCAN": 3.62}}}, "reaction_energy_at_mid-gap_eV": {"exchanging atoms with F₂ molecules": {"HSE06": -5.42, "HISS": -5.67, "r²SCAN": -5.48}, "from HF, giving off 1/2 H₂": {"HSE06": -2.51, "HISS": -2.63, "r²SCAN": -2.66}}, "effect on the gap of Si": {"bare, it has a deep level in the gap; with the passivant, it is neutral across the gap": ["HSE06", "HISS", "r²SCAN"]}, "lowest_held_charges_as_the_Fermi_level_rises_through_that_gap": {"bare": {"HSE06": ["+1", "0"], "HISS": ["+1", "0"], "TASK": ["0", "−1"], "r²SCAN": ["+1", "0"]}, "passivated": {"HSE06": ["0"], "HISS": ["0"], "r²SCAN": ["0"]}}, "charge_transition_levels_eV": {"bare": {"+1/0": {"HSE06": 0.28, "HISS": 0.4, "TASK": -0.13, "r²SCAN": 0.0}, "0/−1": {"HSE06": 1.22, "HISS": 1.57, "TASK": 1.0, "r²SCAN": 0.97}}, "passivated": "No deep level was found."}, "agreement_of_the_functionals": {"spread_of_the_binding_energy_at_mid-gap": "0.14 eV, or 2% of HSE06's binding energy", "all_give_the_reaction_with_the_elements_one_sign": true, "all_give_one_effect_on_the_gap": true}, "bare_at_mid-gap_in_HSE06": [{"charge": "0", "net_spin_moment_mu_B": 1, "atoms": [{"atom": "Si128", "bonds_angstrom": {"O181": 1.639, "Si112": 2.326, "Si117": 2.331}, "bond_angles_degrees": [103.8, 104.8, 113.2], "iao_charge": 0.54, "iao_charge_in_the_clean_stack": 0.69}], "largest_move_of_a_host_atom_angstrom": {"within 5 Å": 0.03, "beyond": 0.01}, "hirshfeld_spins": {"Si128": 0.58}, "hyperfine_couplings_MHz": [{"atom": "Si128", "isotope": "Si-29", "isotropic": -437.6, "principal_values": [-567.9, -373.8, -371.0]}, {"atom": "Si117", "isotope": "Si-29", "isotropic": -36.2, "principal_values": [-52.8, -28.7, -27.1]}, {"atom": "Si112", "isotope": "Si-29", "isotropic": -34.3, "principal_values": [-48.3, -28.5, -26.3]}, {"atom": "O181", "isotope": "O-17", "isotropic": -28.8, "principal_values": [-44.1, -21.5, -20.7]}], "localised_orbitals": [{"eV": -0.09, "spin": "up", "filling": 1.0, "share_on_the_near_atoms": 0.69, "largest_shares": {"Si128": 0.36, "Si117": 0.08, "Si112": 0.07}}], "included_correction_for_periodic_images_eV": 0.0}], "passivated_in_HSE06": [{"charge": "0", "net_spin_moment_mu_B": 0, "atoms": [{"atom": "F259", "bonds_angstrom": {"Si128": 1.595}, "iao_charge": -0.54}, {"atom": "Si128", "bonds_angstrom": {"F259": 1.595, "O181": 1.62, "Si112": 2.324, "Si117": 2.327}, "bond_angles_degrees": [104.8, 106.1, 108.0, 111.6, 111.8, 114.0], "iao_charge": 1.15, "iao_charge_in_the_clean_stack": 0.69}], "new_bonds_angstrom": {"Si128–F259": 1.59}, "largest_move_of_a_host_atom_angstrom": {"within 5 Å": 0.06, "beyond": 0.02}, "included_correction_for_periodic_images_eV": 0.0, "near_atoms_angstrom": {"F259": [-0.14, 0.47, 0.63], "Si128": [0.14, -0.47, -0.63], "O181": [0.59, -1.93, -0.08], "Si112": [1.94, 0.28, -1.89], "Si117": [-1.8, -0.82, -1.87], "O256": [3.31, 1.06, 0.9], "Si130": [1.11, -3.43, -0.43], "O216": [-0.95, 3.43, 1.14], "O239": [-3.28, -1.72, 0.86], "Si123": [3.81, 0.4, -0.49], "Si127": [-3.72, -0.95, -0.53], "Si110": [1.35, 2.21, -3.09], "Si108": [-2.32, 1.05, -3.13], "O213": [0.44, 1.17, 3.86], "Si129": [-1.27, 3.86, -0.4], "O199": [-1.43, -0.73, 3.85], "Si107": [-1.16, -2.68, -3.19], "Si101": [2.53, -1.55, -3.21], "Si162": [-1.03, 0.74, 4.37]}}], "run_times": ["r²SCAN relaxation in our DFT code, 16 runs (257 to 259 atoms): 66 to 398 s each on 16 vCPUs (AMD EPYC, Intel Xeon, Intel Xeon 6975P-C).", "search of the defect's forms with the learned potential PET-MAD, 5 runs (257 to 259 atoms): 154 to 386 s each on 16 vCPUs (AMD EPYC, Intel Xeon).", "r²SCAN single point with a search for lower states in our DFT code, 5 runs (257 to 258 atoms): 107 to 221 s each on 16 vCPUs (AMD EPYC, Intel Xeon 6975P-C).", "r²SCAN rough single points on the proposed forms in our DFT code, 6 runs (257 to 259 atoms): 48 to 389 s each on 16 vCPUs (AMD EPYC, Intel Xeon).", "HSE06 relaxation in our DFT code, 7 runs (258 to 259 atoms): 15 to 30 s each on one H100.", "HSE06 single point with a search for lower states in our DFT code, 4 runs (257 to 258 atoms): 31 to 43 s each on one H200.", "HSE06 relaxation in our DFT code, 3 runs (257 atoms): 221 to 803 s each on 16 vCPUs (AMD EPYC).", "HISS single point with a search for lower states in our DFT code, 4 runs (257 to 258 atoms): 52 to 60 s each on one H200.", "TASK single point with a search for lower states in our DFT code, 4 runs (257 to 258 atoms): 103 to 207 s each on 16 vCPUs (AMD EPYC).", "relaxations with a learned potential, and not DFT, 6 runs (258 to 259 atoms): 5 to 11 s each on one shared H100.", "r²SCAN relaxation in our DFT code, 8 runs (258 to 259 atoms): 11 to 20 s each on one H100.", "HSE06 single point with a search for lower states in our DFT code, 4 runs (258 to 259 atoms): 36 to 39 s each on one H100.", "HISS single point with a search for lower states in our DFT code (258 atoms): 50 s on one H100.", "r²SCAN single point with a search for lower states in our DFT code, 2 runs (259 atoms): 11 to 12 s each on one H100."]}